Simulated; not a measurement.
{"formula": "SrCa2Pd8Pt", "space_group": "R-3m", "property": "relaxed structure and formation energy", "method": {"name": "r²SCAN", "program": "dft", "known_error": "On alloys and other crystals with few anions or none in our tests, it missed measured formation enthalpies by 0.05 eV per atom and volumes by 1.5% on average. Its competing phases and elements may have used any of our builds. Put on one zero, their energies agreed within 0.13 meV per atom in nine of ten, but about one magnetic run in fifty ended in another state."}, "notes": ["A learned potential took the relaxation's first steps, and DFT finished it. No distortion of lower symmetry was looked for, except any that an order of spins or orbitals brings, so the crystal may be unstable against one.", "The values with spin–orbit coupling rest on a further run, with no atom moved. All the others leave it out.", "The hull is built from a list of measured and predicted phases of these elements, in the same method. Most of those were relaxed by a learned potential and then loosely by DFT, which in a few left the potential's cell as it was.", "In our tests the cohesive energies of 22 transition metals missed by 0.4 eV per atom on average, and a compound carries its elements' errors in proportion.", "The states at the Fermi level are averaged over about 0.1 eV.", "A label such as Pd1 counts that element's sites, in the structure's order.", "The formation energy is relative to fcc Sr (ferromagnetic in r²SCAN, unlike the real metal; the moments lower that metal by about 8 meV per Sr atom), fcc Ca, fcc Pd (ferromagnetic in r²SCAN, unlike the real metal; the moments lower that metal by about 10 meV per Pd atom) and fcc Pt.", "Our list of phases has no other structure of this formula, so none was compared."], "values": {"formation_energy_eV_per_atom": -0.618, "energy_above_hull_meV_per_atom": 0, "cohesive_energy_eV_per_atom": 4.32, "band_gap_eV": 0.0, "states_at_fermi_level_per_eV_per_atom": 0.67, "unenhanced_sommerfeld_coefficient_mJ_per_K2_per_mol_of_atoms": 1.57, "density_g_per_cm3": 9.05, "volume_Å3_per_atom": 18.57, "magnetic_order": "none", "formation_energy_with_spin_orbit_eV_per_atom": -0.611, "band_gap_with_spin_orbit_eV": 0.0, "states_at_fermi_level_with_spin_orbit_per_eV_per_atom": 0.66, "dimensions_of_bonding": 3, "is_polar": false, "nearest_neighbours_Å": {"Pd–Pt": 2.67, "Pd–Pd": 2.68, "Ca–Pd": 3.08, "Sr–Pd": 3.11}, "neighbours": {"Sr": "18 Pd (6 at 3.11 and 12 at 3.52 Å) and 2 Ca at 3.75 Å", "Ca": "9 Pd (6 at 3.08 and 3 at 3.24 Å), 3 Pt at 3.19 Å, 3 Ca at 3.39 Å and 1 Sr at 3.75 Å", "Pd1": "9 Pd (3 at 2.72, 3 at 2.77 and 3 at 3.11 Å) and 3 Sr at 3.11 Å", "Pd2": "1 Pt at 2.67 Å, 6 Pd at 2.68 to 2.77 Å, 3 Ca (2 at 3.08 and 1 at 3.24 Å) and 2 Sr at 3.52 Å [icosahedron]", "Pt": "6 Pd at 2.67 Å and 6 Ca at 3.19 Å [icosahedron]"}, "lowest_mixture_of_other_formulas": [{"formula": "SrCa2Pd9", "space_group": "R-3m", "share_of_atoms": 0.857, "formation_energy_eV_per_atom": -0.575, "structure_is_from": "OQMD"}, {"formula": "SrCa2Pd2Pt7", "space_group": "R-3m", "share_of_atoms": 0.143, "formation_energy_eV_per_atom": -0.831, "structure_is_from": "OQMD"}], "energy_above_that_mixture_meV_per_atom": -6}, "structure": {"cell": {"a": 5.391, "c": 26.572}, "sites": [["Sr", "3a", 0, 0, 0], ["Ca", "6c", 0, 0, 0.1412], ["Pd", "6c", 0, 0, 0.3324], ["Pd", "18h", 0.1656, 0.8344, 0.2482], ["Pt", "3b", 0, 0, 0.5]], "relaxed_in": "r²SCAN", "before_relaxation": {"source": "a calculated one from the Open Quantum Materials Database", "space_group": "R-3m", "cell": {"a": 5.441, "c": 26.697}, "sites": [["Sr", "3a", 0, 0, 0], ["Ca", "6c", 0, 0, 0.1411], ["Pd", "6c", 0, 0, 0.3326], ["Pd", "18h", 0.1653, 0.8347, 0.248], ["Pt", "3b", 0, 0, 0.5]]}}, "notes_on_the_results": {"notes": ["The relaxed crystal is itself among the listed phases, one from OQMD.", "No lower state came from starting with parallel spins."]}, "run_times": {"relaxation_and_ground_state": ["The learned potential PET-MAD, first guess at the structure, which DFT may not use (12 atoms): 14 s on 4 vCPUs (AMD EPYC).", "r²SCAN single point, 5 runs (12 atoms): from 14 s (196 k-points, light settings) to 30 s (500 k-points) on 4 vCPUs (AMD EPYC), summing to 1.7 min.", "r²SCAN relaxation, 2 runs (12 atoms, 4 steps): 6 s (196 k-points) and 16 s (500 k-points) on 16 vCPUs (AMD EPYC).", "r²SCAN single point with band energies (12 atoms, 242 k-points, bands at 98 k-points): 15 s on 16 vCPUs (AMD EPYC).", "r²SCAN single point with density of states (12 atoms, 108 k-points, 864-point k-mesh for the density of states): 13 s on 16 vCPUs (AMD EPYC).", "r²SCAN+SOC single point with density of states (12 atoms, 108 k-points, 864-point k-mesh for the density of states): 27 s on 16 vCPUs (AMD EPYC).", "Together these used 28 vCPU-minutes."]}}